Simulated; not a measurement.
{"formula": "C12H11NO3S2", "space_group": "P2_1", "property": "effective masses", "method": {"name": "r²SCAN+rVV10 without spin–orbit coupling or phonons, as the bare bands' conductivity masses, averaged over each edge's carriers at 300 K", "program": "The DFT code and BoltzTraP2 26.3.1"}, "notes": ["A carrier's mass is the harmonic mean over directions.", "The distance to the next band is the least at one k-point, among the states within 0.1 eV of the edge.", "A density-of-states mass gives the effective density of states at 300 K, and can lie under the conductivity mass where a band isn't parabolic.", "Values are capped at 50 mₑ. A heavier mass is only rough, and the interpolation's noise can make it far too light.", "Coordinates of k are in the reciprocal axes of the conventional cell.", "The remaining notes are on the crystal's structure and ground state.", "In a crystal of molecules, the gap in r²SCAN+rVV10 was typically 35 to 45% narrower than by G₀W₀ in our tests."], "caution": "Some of these results are doubtful; see the notes after them.", "structure": {"cell": {"a": 7.045, "b": 12.102, "c": 7.546, "beta": 99.63}, "sites": [["C", "2a", 0.0043, 0, 0.2319], ["C", "2a", 0.0601, 0.247, 0.2337], ["C", "2a", 0.0835, 0.0229, 0.7329], ["C", "2a", 0.1005, 0.584, 0.8628], ["C", "2a", 0.0914, 0.4034, 0.7371], ["C", "2a", 0.1267, 0.5093, 0.3203], ["C", "2a", 0.2565, 0.5775, 0.416], ["C", "2a", 0.2947, 0.5744, 0.9291], ["C", "2a", 0.2881, 0.3904, 0.801], ["C", "2a", 0.3875, 0.4769, 0.8973], ["C", "2a", 0.3889, 0.2848, 0.7716], ["C", "2a", 0.4098, 0.4013, 0.3309], ["H", "2a", 0.0123, 0.337, 0.6614], ["H", "2a", 0.1237, 0.0293, 0.8789], ["H", "2a", 0.1282, 0.0974, 0.6708], ["H", "2a", 0.1567, 0.0105, 0.2816], ["H", "2a", 0.1603, 0.9517, 0.6896], ["H", "2a", 0.2291, 0.6561, 0.4742], ["H", "2a", 0.3705, 0.6422, 1.0029], ["H", "2a", 0.3566, 0.2221, 0.8669], ["H", "2a", 0.3422, 0.253, 0.6361], ["H", "2a", 0.4551, 0.796, 0.2073], ["H", "2a", 0.46, 0.9677, 0.0512], ["O", "2a", -0.0098, 0.1824, 0.0962], ["O", "2a", 0.0701, 0.2318, 0.3912], ["O", "2a", 0.1179, 0.3411, 0.1544], ["N", "2a", 0.2164, 0.4134, 0.277], ["S", "2a", 0.4588, 0.7934, 0.7102], ["S", "2a", 0.4849, 0.5209, 0.4491]], "relaxed_in": "r²SCAN+rVV10", "starting_structure": "a measured one from the Crystallography Open Database"}, "values": {"electron_mass_mₑ": "over 50", "electron_masses_by_direction_mₑ": {"normal to the bc plane": 37, "along c": "over 50", "along b": "over 50"}, "electron_density_of_states_mass_mₑ": 20, "effective_density_of_conduction_states_at_300_K_per_cm3": 2.2e+21, "conduction_bottom_at": "near k = (0.5, 0.29, −0.5)", "distance_to_the_next_conduction_band_eV": 0.0, "hole_mass_mₑ": "over 50", "hole_masses_by_direction_mₑ": {"along b": 40, "at 4° from c": "over 50", "at 4° from the normal to the bc plane": "over 50"}, "hole_density_of_states_mass_mₑ": 21, "effective_density_of_valence_states_at_300_K_per_cm3": 2.5e+21, "valence_top_at": "zone-boundary point k = (0.5, 0, −0.5)", "distance_to_the_next_valence_band_eV": 0.0}, "ground_state": {"method": "r²SCAN+rVV10", "program": "dft", "energy_above_hull_meV_per_atom": 282, "magnetic_order": "none"}, "notes_on_the_results": {"notes": ["The conduction band comes within 0.02 eV of its bottom at the zone-boundary point k = (0.5, 0, −0.5) too.", "Electrons, whose edge lies at a point near k = (0.5, 0.29, −0.5): 37.1 mₑ normal to the bc plane, 64 along c and 80 along b, with a harmonic mean of 55. Their band comes within 0.02 eV of that edge at the zone-boundary point k = (0.5, 0, −0.5), where the gap counts as direct. Their density-of-states mass, with all bands and valleys, is 19.9 mₑ. At the edge's own wavevector, the next band lies 0.01 eV higher. Among the states within 0.1 eV of the edge, that vertical distance falls to zero.", "Holes, whose edge lies at the zone-boundary point k = (0.5, 0, −0.5): 40.3 mₑ along b, 62 at 4° from c and 300 at 4° from the normal to the bc plane, with a harmonic mean of 68. Their density-of-states mass, with all bands and valleys, is 21.3 mₑ. At the edge's own wavevector, the next band lies 0.04 eV lower. Among the states within 0.1 eV of the edge, that vertical distance falls to zero.", "A check of the slopes at some points suggests that the interpolation makes the electrons about 8% too heavy.", "The remaining notes are on the crystal's structure and ground state.", "Its volume ends 7% smaller than in the measured structure from which it began. The calculation leaves out thermal and zero-point expansion."], "on_the_method": {"known_error": "We have no test on crystals of molecules or on bands as narrow as its electrons' and holes', whose masses depend strongly on the functional, and whose real carriers often hop as small polarons."}}, "run_times": {"this_property": ["r²SCAN+rVV10 single point with band energies, 5 runs (58 atoms, 20 k-points): from 9 s (bands at 2 k-points) to 4.9 min (bands at 320 k-points) on 16 vCPUs, summing to 7.8 min.", "BoltzTraP2, band interpolation and Boltzmann transport (58 atoms, 6 bands, 51 irreducible k-points): 5 s on 4 vCPUs (AMD EPYC).", "Together these used 2.1 vCPU-hours."]}}